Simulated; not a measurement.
{"formula": "TiRuC", "space_group": "P-62m", "property": "optical response and colour of a metal", "method": {"name": "r²SCAN", "program": "dft", "known_error": "In our tests on 21 metals, its reflectance near 633 nm missed the measured one by 4 percentage points in the median, but by 19 to 28 in copper, TiN and AuAl₂, and in an earlier test by 38 in VN."}, "notes": ["The spectrum is that of independent particles, without local fields or spin–orbit coupling. The free electrons' damping isn't calculated, but taken as 0.1 eV. The transitions between bands are smeared by 0.1 eV, and their lifetimes, which would smooth peaks and dips, are left out.", "A reflectance is a flat surface's at normal incidence, and the colour is that of its mirror reflection in daylight. They and ε are means over polarisations. The film is free-standing and has that mean ε, and the sunlight is AM1.5G. The sphere is far smaller than the wavelength, and a value for a range is a mean over photon energy.", "These are the figures of the magnetic order that is given, and can change much with that order. The plasma energy and colour can be far off if the moments are false.", "The lowest plasmon is taken as the first energy at which ε₁ rises through zero with an ε₂ under 2, or under 5 if that zero is sharp. The strongest peak of energy loss can lie far higher. Over 8 eV ε₁ often grazes zero, so the plasmon can be many eV wide, and another zero could have counted. Its energy hasn't been tested against measurement."], "caution": "The crystal's structure or ground state is in some doubt; see the notes after the results.", "values": {"unscreened_plasma_energy_of_free_electrons_eV": 3.75, "least_unscreened_plasma_energy_over_polarisations_eV": 2.28, "polarisation_of_plasmon_and_onset": "along c", "lowest_plasmon_eV": 11.59, "interband_onset_eV": null, "reflectance_percent": {"450 nm": 52, "550 nm": 55, "633 nm": 54, "650 nm": 53}, "permittivity_at_633_nm": {"ε1": 21, "ε2": 25}, "interband_ε2": {"0.5 eV": 20, "0.75 eV": 19, "1 eV": 29, "1.25 eV": 19, "1.5 eV": 21, "2 eV": 26, "3 eV": 28, "5 eV": 13}, "colour_CIELAB": {"L*": 79, "a*": -2, "b*": 2, "C*": 2}, "sunlight_absorbed_by_an_opaque_piece_percent": 46, "daylight_through_a_10_nm_film_percent": 14, "width_of_hyperbolic_range_eV": 0.27, "absorption_of_a_small_sphere_in_water_um2_per_um3": {"400 to 700 nm": 7.2, "700 to 1350 nm": 3.9}, "mean_interband_ε2_from_800_to_2500_nm": 21}, "structure": {"cell": {"a": 6.038, "c": 3.13}, "sites": [["Ti", "3f", 0.4131, 0, 0], ["Ru", "3g", 0.7523, 0, 0.5], ["C", "1a", 0, 0, 0], ["C", "2d", "1/3", "2/3", 0.5]], "relaxed_in": "r²SCAN", "starting_structure": "a guess, made by putting other elements into a known structure and scaling its cell"}, "ground_state": {"method": "r²SCAN", "program": "dft", "energy_above_hull_meV_per_atom": 328, "magnetic_order": "ferromagnetic", "kind_of_order_is_decided_in_this_method": false}, "notes_on_the_results": {"notes": ["The free electrons' plasma energy is 3.75 eV (2.3 across c and 5.6 along c). The plasmon is given for light polarised along c, where the crystal conducts best. That polarisation's ε₁ first rises through zero at 1.13 eV, but with an ε₂ of 14 that is too damped to count as a plasmon. The lowest zero that is sharp, or has little loss, is the plasmon at 11.59 eV.", "Up to 8 eV, the mean ε₂ of the transitions between bands has local peaks of 31 at 1.0 eV, 29 at 2.3 eV and 29 at 3.1 eV. For light polarised along c, the ε₂ of the transitions between bands is already over 1 at 0.3 eV, the lowest energy that is looked at, so no onset is given. A clear window, in which it stays under 1 just above the plasmon, is looked for only where the plasmon lies under 5 eV.", "Between 0.5 and 5 eV, a small sphere of it in water absorbs with its most prominent peak at 1.12 eV, where its cross-section for each volume is 4.7 μm² per μm³ and ε is −0.51 + 14i for the polarisation that absorbs most. By 5 eV that cross-section has risen further, to 41. The sphere's plasmon needs ε₁ near −3.5 and a small ε₂.", "From 0.59 eV to 0.86 eV the crystal is hyperbolic: ε₁ is negative for one polarisation and positive for another, and in both larger in size than ε₂. The loss matters least at 0.70 eV, where ε is 30 + 22i across c and −42 + 22i along c. Its lower end is set by the positive ε₁, and just beyond it ε is 19 + 20i across c. Its upper end is set by the negative ε₁, and just beyond it ε is −15 + 16i along c.", "The remaining notes are on the crystal's structure and ground state.", "The magnetic order is undecided, since the lowest states are too close to rank with confidence. DFT often gives a metal weak moments that the real one lacks, so this one's may not be real."]}, "run_times": {"this_property": ["r²SCAN single point with independent-particle optics (9 atoms, 1,024 k-points, 114 bands, k·p interpolation between the k-points, spin-polarised): 2.8 min on 4 vCPUs (AMD EPYC)."]}}